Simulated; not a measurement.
{"material": "amorphous Hf₈₂Ta₁₈ oxide", "family": "optical oxide films and glasses", "design": {"base": "Hf", "second": "Ta", "second_percent": 18, "third": null, "third_percent": 0, "fourth": null, "fourth_percent": 0}, "nominal_atomic_percent": {"Hf": 26.54, "O": 67.64, "Ta": 5.83}, "method": "One cell of this glass, which learned potentials quenched from the melt and DFT then relaxed. One cell's values scatter about the glass's. Springs kept the hot anions from pairing. So fast a quench leaves more disorder than a real glass has, and the composition may really crystallise or unmix. VASP then calculated the cells in r²SCAN+rVV10 at one k-point, without spin. A learned potential proposes how the ions follow a strain or a field, and directions in which it slides are pinned. That can leave one cell's modulus a fifth too high. The moduli are Voigt's averages, an upper bound. Neighbours are counted within 1.32 times the cation's usual distance to its three nearest anions, and their means are over the cations. The mean bond length averages each kind of bond's median. The formation energy is from the elements' crystals and molecules, with no correction. The electrons' responses are plain r²SCAN's. The spectrum is of independent electrons on a finer mesh, with the empty bands raised by HSE06's shift. Tauc's line is fitted where α is 30,000 to 200,000 per cm, and no gap is given where it ends well below the cells' lowest transitions. The index is at 633 nm, from ε∞ in a finite field, with that spectrum's dispersion.", "check_against_measurements": {"summary": "Against measurements on dense films and bulk glasses of oxides and oxynitrides, this method's mean error, and its root-mean-square error in a change, were: density 1% low and 5% (45 cases); Young's modulus 18% low and 21% (29 cases); index 1% high and 3% (34 cases); dielectric constant κ 3% low and 37% (76 cases); Tauc gap 13% low and 23% (31 cases, and 1 with no value). Over amorphous materials of all sorts, they were 1% high and 2% for 50 bond lengths, and 1% high and 13% for 53 coordination numbers. No formation energy or thermal conductivity was compared.", "properties": {"density": {"bar": "met", "least_change_taken_as_resolved": "12%"}, "Young's modulus": {"bar": "missed, with an error in a change of 21% (23% among films), against a bar of 11% and 64% for predicting no change", "least_change_taken_as_resolved": "26%"}, "refractive index": {"bar": "missed, with an error in a change of 4.1% among films, against a bar of 3.5% and 19% for predicting no change", "least_change_taken_as_resolved": "7%"}, "dielectric constant κ": {"bar": "missed, with an error in a change of 37% (45% among films), against a bar of 15% and 90% for predicting no change", "least_change_taken_as_resolved": "57%"}, "Tauc gap": {"bar": "missed, with an error in a change of 23%, against a bar of 9% and 39% for predicting no change", "least_change_taken_as_resolved": "26%"}, "mean bond length": {"bar": "missed, with an error in a change of 2.7% among films, against a bar of 2% and 22% for predicting no change", "least_change_taken_as_resolved": "4%"}, "mean coordination number": {"bar": "missed, with an error in a change of 13% (15% among films), against a bar of 10% and 69% for predicting no change", "least_change_taken_as_resolved": "17%"}}}, "atoms_in_the_cell": {"Hf": 27, "O": 69, "Ta": 6}, "density_g_per_cm3": 9.262, "youngs_modulus_gpa": 130.618, "mean_coordination": 6.424, "mean_bond_length_angstrom": 2.081, "formation_energy_ev_per_atom": -3.574, "static_dielectric_constant": 20.43, "refractive_index": 2.123, "tauc_gap_ev": 4.865, "bulk_modulus_gpa": 120.251, "shear_modulus_gpa": 49.515, "electronic_dielectric_constant": 4.361, "hse06_gap_between_levels_at_gamma_ev": 4.966, "failures": [], "structure_from_the_learned_potential": {"cubic_cell_side_angstrom": 10.806, "positions_angstrom": {"Hf": [[1.308, 0.519, 1.692], [8.243, 5.927, 3.16], [4.481, 8.889, 0.293], [8.611, 1.844, 6.686], [7.637, 9.51, 6.169], [9.352, 5.206, 8.985], [5.614, 1.147, 2.323], [6.007, 6.844, 8.05], [1.585, 0.157, 7.01], [6.801, 6.555, 0.384], [5.381, 1.965, 7.283], [5.727, 3.43, 4.522], [0.898, 2.251, 4.942], [0.464, 7.602, 6.597], [3.672, 10.477, 4.466], [1.231, 2.581, 9.068], [6.976, 2.822, 10.118], [7.516, 10.201, 9.616], [1.476, 9.357, 9.827], [2.703, 3.451, 1.752], [8.431, 5.48, 6.168], [4.608, 5.804, 2.614], [6.766, 8.918, 2.61], [10.187, 9.445, 4.31], [4.163, 4.582, 9.675], [3.975, 1.276, 10.343], [4.543, 9.726, 7.888]], "O": [[6.306, 7.045, 3.651], [2.58, 6.168, 2.995], [6.135, 4.836, 10.163], [2.537, 1.159, 5.362], [5.503, 2.168, 0.606], [6.972, 7.224, 6.147], [6.855, 2.407, 5.858], [9.129, 9.256, 10.202], [6.994, 2.478, 3.161], [9.357, 2.379, 1.929], [3.348, 8.767, 9.299], [9.613, 2.449, 4.766], [8.665, 3.837, 10.436], [4.449, 3.32, 6.118], [2.119, 10.09, 3.157], [5.818, 9.383, 4.732], [8.277, 8.86, 4.008], [0.141, 4.138, 9.68], [5.795, 0.091, 6.811], [6.705, 8.977, 0.414], [6.628, 8.883, 8.131], [8.327, 0.349, 5.113], [4.605, 7.851, 6.915], [0.025, 8.042, 2.424], [8.751, 6.606, 10.339], [10.205, 0.195, 2.95], [7.551, 5.601, 8.073], [4.551, 5.443, 7.858], [3.652, 8.243, 4.076], [0.957, 8.194, 4.735], [5.32, 7.242, 9.893], [6.583, 5.267, 1.936], [3.339, 1.503, 1.617], [1.813, 3.986, 5.344], [7.767, 1.063, 10.556], [1.152, 0.476, 9.03], [7.206, 2.282, 8.223], [2.839, 3.034, 10.406], [8.389, 0.022, 7.694], [3.8, 5.075, 0.832], [4.519, 5.664, 4.922], [5.287, 10.549, 9.794], [2.711, 8.207, 1.209], [0.345, 9.813, 0.684], [9.432, 4.986, 1.956], [7.27, 4.768, 4.662], [5.236, 7.45, 1.566], [0.6, 2.014, 0.33], [10.052, 6.288, 7.459], [0.224, 0.109, 5.531], [7.391, 0.091, 2.512], [1.056, 4.475, 1.39], [3.199, 9.819, 6.327], [4.326, 3.778, 3.023], [9.493, 6.209, 4.704], [4.947, 10.035, 2.139], [1.029, 9.064, 7.797], [2.123, 6.428, 6.62], [2.776, 10.54, 0.171], [1.353, 2.259, 2.984], [0.482, 7.519, 10.271], [0.634, 2.108, 7.157], [2.532, 3.99, 8.129], [4.851, 1.304, 4.135], [3.572, 0.886, 8.171], [8.226, 7.516, 1.788], [9.535, 8.736, 6.187], [9.142, 3.827, 7.172], [4.988, 2.805, 9.115]], "Ta": [[3.037, 4.831, 6.467], [8.672, 1.4, 3.359], [9.946, 8.091, 0.578], [1.967, 7.91, 2.899], [5.155, 7.559, 5.108], [10.274, 3.651, 0.861]]}}, "structure_relaxed_by_dft": {"cubic_cell_side_angstrom": 10.791, "positions_angstrom": {"Hf": [[1.3, 0.516, 1.686], [8.232, 5.967, 3.173], [4.465, 8.889, 0.3], [8.615, 1.828, 6.681], [7.62, 9.489, 6.166], [9.351, 5.217, 8.985], [5.573, 1.172, 2.318], [6.021, 6.819, 8.056], [1.595, 0.151, 7.008], [6.786, 6.549, 0.38], [5.38, 1.949, 7.256], [5.728, 3.437, 4.517], [0.894, 2.24, 4.939], [0.459, 7.594, 6.585], [3.671, 10.456, 4.452], [1.211, 2.584, 9.067], [6.952, 2.829, 10.088], [7.506, 10.193, 9.613], [1.458, 9.328, 9.82], [2.697, 3.436, 1.754], [8.454, 5.445, 6.165], [4.599, 5.799, 2.591], [6.747, 8.92, 2.605], [10.173, 9.433, 4.297], [4.13, 4.564, 9.647], [3.957, 1.265, 10.312], [4.543, 9.693, 7.872]], "O": [[6.303, 7.035, 3.643], [2.574, 6.142, 2.994], [6.112, 4.856, 10.116], [2.533, 1.142, 5.349], [5.479, 2.177, 0.585], [6.97, 7.195, 6.14], [6.853, 2.4, 5.843], [9.122, 9.247, 10.176], [6.971, 2.482, 3.142], [9.345, 2.425, 1.965], [3.332, 8.785, 9.282], [9.591, 2.44, 4.775], [8.647, 3.834, 10.408], [4.448, 3.323, 6.116], [2.099, 10.064, 3.157], [5.804, 9.363, 4.724], [8.266, 8.819, 3.999], [0.147, 4.154, 9.685], [5.808, 0.067, 6.794], [6.685, 8.996, 0.419], [6.634, 8.861, 8.125], [8.313, 0.333, 5.101], [4.618, 7.832, 6.917], [0.022, 8.023, 2.419], [8.715, 6.616, 10.314], [10.175, 0.201, 2.934], [7.557, 5.563, 8.052], [4.542, 5.445, 7.845], [3.651, 8.222, 4.063], [0.962, 8.186, 4.73], [5.312, 7.274, 9.874], [6.576, 5.261, 1.929], [3.357, 1.49, 1.631], [1.818, 3.974, 5.338], [7.752, 1.077, 10.554], [1.187, 0.481, 9.035], [7.194, 2.253, 8.207], [2.825, 3.018, 10.395], [8.387, 0.012, 7.685], [3.805, 5.063, 0.826], [4.514, 5.644, 4.917], [5.275, 10.533, 9.782], [2.705, 8.187, 1.197], [0.329, 9.79, 0.69], [9.413, 5.059, 1.914], [7.282, 4.764, 4.654], [5.241, 7.45, 1.567], [0.593, 2.014, 0.344], [10.047, 6.268, 7.439], [0.223, 0.116, 5.523], [7.357, 0.098, 2.52], [1.063, 4.476, 1.396], [3.197, 9.784, 6.313], [4.338, 3.761, 3.008], [9.514, 6.192, 4.697], [4.917, 10.032, 2.153], [1.016, 9.056, 7.796], [2.124, 6.428, 6.606], [2.753, 10.529, 0.184], [1.362, 2.248, 2.981], [0.473, 7.477, 10.249], [0.641, 2.101, 7.146], [2.522, 3.985, 8.124], [4.85, 1.302, 4.154], [3.584, 0.876, 8.136], [8.202, 7.534, 1.773], [9.528, 8.722, 6.172], [9.146, 3.797, 7.183], [4.973, 2.798, 9.085]], "Ta": [[3.045, 4.825, 6.455], [8.641, 1.393, 3.362], [9.922, 8.072, 0.581], [1.964, 7.891, 2.905], [5.156, 7.533, 5.11], [10.247, 3.674, 0.873]]}}, "run_times": ["melt and quench on the learned potential PET-MAD-S 1.6, 6 runs (102 atoms): 4,979 to 10,414 s each on 4 vCPUs (AMD EPYC).", "r²SCAN+rVV10 relaxation in VASP, 6 runs (102 atoms): 305 to 1,358 s each on 16 vCPUs (AMD EPYC, Intel Xeon).", "r²SCAN response to a field in VASP, 4 runs (102 atoms): 1,003 to 1,669 s each on 16 vCPUs (AMD EPYC, Intel Xeon).", "r²SCAN+rVV10 force constants in VASP, 4 runs (102 atoms): 524 to 686 s each on 16 vCPUs (AMD EPYC, Intel Xeon).", "r²SCAN+rVV10 elastic constants in VASP, 6 runs (102 atoms): 824 to 1,293 s each on 16 vCPUs (AMD EPYC, Intel Xeon).", "HSE06 levels in VASP, 4 runs (102 atoms): 230 to 317 s each on 16 vCPUs (AMD EPYC, Intel Xeon).", "r²SCAN optical spectrum in VASP, 4 runs (102 atoms): 534 to 1,131 s each on 16 vCPUs (AMD EPYC, Intel Xeon)."]}